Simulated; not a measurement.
{"formula": "Sr4Nb2O9", "space_group": "P6_3/m", "property": "refractive index and optical absorption", "method": {"name": "r²SCAN by independent particles, moved to HSE06's gap, without excitons, local fields, phonons or spin–orbit coupling", "program": "dft", "known_error": "In our tests on 54 crystals with direct gaps over 1.2 eV, it missed the refractive index measured below the gap by 3% on average, while Abbe numbers were about a quarter too high, and absorption near the edge was often only half the measured."}, "notes": ["The onsets share the error of HSE06's gap. In our tests on 35 oxides of early transition metals to which it gave over 4 eV, HSE06's gap was always wider than the measured one, mostly an edge of absorption, by 1.0 eV on average.", "The remaining notes are on the crystal's structure and ground state.", "In a wide-gap oxide of Ti, V, Nb, Ta, Mo or W, the gap in r²SCAN is typically 0 to 15% below the measured edge of absorption, by our tests."], "structure": {"cell": {"a": 5.884, "c": 15.692}, "sites": [["Sr", "2a", 0, 0, 0.25], ["Sr", "2b", 0, 0, 0], ["Sr", "4f", "1/3", "2/3", 0.139], ["Nb", "4f", "1/3", "2/3", 0.6542], ["O", "6h", 0.448, 0.0375, 0.25], ["O", "12i", 0.0826, 0.3502, 0.6031]], "relaxed_in": "r²SCAN", "starting_structure": "a calculated one from the Alexandria database"}, "values": {"refractive_index_at_long_wavelengths": 1.9, "electronic_permittivity": 3.62, "refractive_index_at_589_nm": 1.94, "refractive_index_at_589_nm_by_polarisation": {"across c": 1.97, "along c": 1.87}, "birefringence_at_long_wavelengths": 0.089, "birefringence_at_589_nm": 0.097, "abbe_number": 37, "onset_of_direct_absorption_at_1_per_μm_eV": 5.56, "onset_above_band_gap_eV": 0.14, "onset_of_direct_absorption_at_10_per_μm_eV": 6.06, "direct_absorption_at_589_nm_per_μm": 0, "efficiency_of_an_ideal_solar_cell_0.5_μm_thick_by_direct_absorption_percent": 0.0}, "ground_state": {"method": "r²SCAN", "program": "dft", "energy_above_hull_meV_per_atom": 0, "magnetic_order": "none"}, "notes_on_the_results": {"notes": ["Every transition is moved up by 1.10 eV, which makes the least direct gap 5.52 eV, as in HSE06. The band gap in HSE06 is 5.42 eV, and without phonons nothing is absorbed between the two.", "The transition across r²SCAN's least direct gap, at Γ, is forbidden or nearly so: its Kane energy 2|p|²/m is under 0.01 eV. The first transition at that point whose mean Kane energy is 1 eV or more lies 0.61 eV higher.", "Some polarisation reaches 1 per μm at 5.55 eV, and at 5.81 eV all of them do, a spread of 0.26 eV. By axis, it is first reached at 5.55 eV across c and 5.81 eV along c.", "Up to 13 eV, the mean ε₂, smoothed, has peaks of 5.7 at 6.4 eV, 4.7 at 6.9 eV and 5.1 at 9.6 eV."]}, "run_times": {"this_property": ["HSE06 single point with band energies (30 atoms, 32 k-points, bands at 4 k-points): 50 s on 16 vCPUs (AMD EPYC).", "r²SCAN single point with independent-particle optics, 2 runs (30 atoms, 50 k-points): 29 s (1 k-point for the optics, 115 empty bands) and 11 min (157 empty bands) on 4 vCPUs (AMD EPYC).", "Together these used 60 vCPU-minutes."]}}